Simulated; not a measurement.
{"formula": "La2MgMoO6", "space_group": "P2_1/c", "property": "electric field gradients and quadrupole couplings", "method": {"name": "r²SCAN+U (U = 2.7 eV on Mo)", "program": "dft", "known_error": "In our tests on 74 crystals, none a known magnet or with a U, 83 quadrupole couplings lay typically 10% from the measured ones, but small ones can be far off, and in four salts with nearly degenerate d orbitals Fe's Mössbauer splittings were mostly 1.6 to 3 times too large."}, "notes": ["The gradients are for atoms at rest. Vzz is the tensor's principal value of largest size. A coupling is the size of eQVzz/h, for the isotope's tabulated quadrupole moment Q (Stone, IAEA, INDC(NDS)-0833, 2021). A site's number counts its element's sites in the structure's order.", "The gradients are those of the magnetic state, whose order, uneven filling of the orbitals or slight distortion can give a site a gradient or an asymmetry that the structure's symmetry forbids. Where it makes a site's atoms differ, the largest is given. An NQR line leaves out the hyperfine field of that order, which would split it.", "The remaining notes are on the crystal's structure and ground state.", "The gap in r²SCAN+U may be too narrow, but a U on Mo or W can also open a gap in a crystal that is really a metal.", "r²SCAN+U can choose the wrong magnetic order, or give one to a crystal that really has none."], "caution": "Some of these results are doubtful; see the notes after them.", "structure": {"cell": {"a": 5.643, "b": 5.705, "c": 9.675, "beta": 125.12}, "sites": [["La", "4e", 0.2356, 0.0417, 0.7477], ["Mg", "2a", 0, 0, 0], ["Mo", "2d", 0.5, 0, 0.5], ["O", "4e", 0.1556, 0.2099, 0.4508], ["O", "4e", 0.25, 0.7159, 0.4536], ["O", "4e", 0.342, 0.0222, 0.2538]], "relaxed_in": "r²SCAN+U (U = 2.7 eV on Mo)", "starting_structure": "a calculated one from the Alexandria database"}, "values": {"sites": {"La": {"Vzz_1e21_V_per_m2": -11.1, "asymmetry": 0.34, "Vzz_axis": "at 39° to its shortest bond (to O)", "isotope": "139La", "quadrupole_coupling_size_MHz": 55.4, "highest_NQR_line_MHz": 11.7}, "Mg": {"Vzz_1e21_V_per_m2": -0.69, "asymmetry": 0.7, "isotope": "25Mg", "quadrupole_coupling_size_MHz": 3.33, "highest_NQR_line_MHz": 0.925}, "Mo": {"Vzz_1e21_V_per_m2": -11.8, "asymmetry": 0.16, "isotope": "95Mo", "quadrupole_coupling_size_MHz": 6.27, "highest_NQR_line_MHz": 1.87}, "O1": {"Vzz_1e21_V_per_m2": 2.8, "asymmetry": 0.96, "isotope": "17O", "quadrupole_coupling_size_MHz": 1.73, "highest_NQR_line_MHz": 0.462}, "O2": {"Vzz_1e21_V_per_m2": -2.09, "asymmetry": 0.81, "isotope": "17O", "quadrupole_coupling_size_MHz": 1.29, "highest_NQR_line_MHz": 0.353}, "O3": {"Vzz_1e21_V_per_m2": -2.16, "asymmetry": 0.53, "isotope": "17O", "quadrupole_coupling_size_MHz": 1.34, "highest_NQR_line_MHz": 0.382}}}, "ground_state": {"method": "r²SCAN+U", "program": "dft", "energy_above_hull_meV_per_atom": 0, "magnetic_order": "antiferromagnetic"}, "notes_on_the_results": {"notes": ["Where the asymmetry is near 1, Vzz's sign and axis say little.", "The remaining notes are on the crystal's structure and ground state.", "The electrons with a U may settle in several states, and this is the lowest that a search found in this cell."]}, "run_times": {"this_property": ["r²SCAN+U single point with electric field gradients (40 atoms, 96 k-points, spin-polarised): 4.3 min on 16 vCPUs (AMD EPYC)."]}}